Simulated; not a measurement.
{"series": "AlN with n Ca on cation sites and n Hf on cation sites, in a cell of 48 formula units, as a film at 0% strain", "what_changes": "the number n", "about": "These values are gathered from the members' own records, and the series may have further members that aren't given here. A pair of members is compared in the methods that have both. The methods disagree on it if two put it in opposite orders, each by more than any stated margin, and it's otherwise too close to tell if one is within that margin. Signs are counted likewise. A percentage is null where the mean size is within the margin. Agreement between methods doesn't show that they're right.", "quantities": [{"quantity": "the wurtzite phase's gap, in eV", "methods_and_checks": ["DFT, from structures that the learned potential PET-MAD proposed. Each semilocal functional has its own relaxations, and any other method is a single point on those of r²SCAN+rVV10. A film is a bulk cell, strained from its own composition's stress-free wurtzite phase. The gap counts a defect's level. The nearest checks against measurements follow. The HSE06 gap, against AlScN, AlBN, AlYN and ZnMgO films: 12% off on 13 values (mark 10%); the changes are 39% off; 7 of 8 go the right way. This missed our marks."], "members": [{"member": "n = 0 (Al48N48)", "r²SCAN+rVV10": 4.89, "r²SCAN": 4.9, "PBEsol": 4.11, "LDA": 4.42, "HSE06": 5.63, "G₀W₀@r²SCAN": 6.42}, {"member": "n = 4 (Al40Ca4Hf4N48)", "r²SCAN+rVV10": 2.89, "r²SCAN": 2.91, "PBEsol": 2.48, "LDA": 2.46, "HSE06": 3.7}, {"member": "n = 8 (Al32Ca8Hf8N48)", "r²SCAN+rVV10": 2.15, "r²SCAN": 2.18, "PBEsol": 1.79, "LDA": 1.73, "HSE06": 2.94}], "agreement": {"margin": 0.03, "all methods": {"on_each_member's_sign": {"agree": 3, "disagree": 0}, "on_each_pair's_order": {"agree": 3, "disagree": 0}}, "r²SCAN against r²SCAN+rVV10": {"on_each_member's_sign": {"agree": 3, "disagree": 0}, "on_each_pair's_order": {"agree": 3, "disagree": 0}, "mean_difference": 0.02, "mean_absolute_difference_as_percent_of_the_mean_size": 0.6, "mean_absolute_difference_in_changes_between_members_as_percent_of_their_mean_size": 0.7}, "PBEsol against r²SCAN+rVV10": {"on_each_member's_sign": {"agree": 3, "disagree": 0}, "on_each_pair's_order": {"agree": 3, "disagree": 0}, "mean_difference": -0.517, "mean_absolute_difference_as_percent_of_the_mean_size": 15.6, "mean_absolute_difference_in_changes_between_members_as_percent_of_their_mean_size": 15.3}, "LDA against r²SCAN+rVV10": {"on_each_member's_sign": {"agree": 3, "disagree": 0}, "on_each_pair's_order": {"agree": 3, "disagree": 0}, "mean_difference": -0.44, "mean_absolute_difference_as_percent_of_the_mean_size": 13.3, "mean_absolute_difference_in_changes_between_members_as_percent_of_their_mean_size": 1.8}, "HSE06 against r²SCAN+rVV10": {"on_each_member's_sign": {"agree": 3, "disagree": 0}, "on_each_pair's_order": {"agree": 3, "disagree": 0}, "mean_difference": 0.78, "mean_absolute_difference_as_percent_of_the_mean_size": 23.6, "mean_absolute_difference_in_changes_between_members_as_percent_of_their_mean_size": 2.6}}}, {"quantity": "the barrier to uniform reversal by the layered hexagonal structure, in meV per formula unit", "methods_and_checks": ["DFT, from structures that the learned potential PET-MAD proposed. Each semilocal functional has its own relaxations, and any other method is a single point on those of r²SCAN+rVV10. A film is a bulk cell, strained from its own composition's stress-free wurtzite phase. A barrier is its top over the starting state, so it leaves out the larger climb from any lower structure on the way. Barriers have no measured values. The nearest checks against measurements follow, for r²SCAN+rVV10. The steepest slope of a uniform reversal's energy against its polarisation, in stress-free cells, against alloy films' coercive fields: 4.0 times as large on 9 values (mark 50%). This missed our marks. In clamped AlScN it's 6 times. Films switch by nuclei and moving walls. That slope's relative changes, against those of coercive fields: the changes are 39% off; 12 of 14 go the right way. This met our marks."], "members": [{"member": "n = 0 (Al48N48)", "r²SCAN+rVV10": 434.9, "r²SCAN": 440.3, "PBEsol": 397.0, "LDA": 405.3, "HSE06": 431.1, "RPA@r²SCAN": 435.8}, {"member": "n = 4 (Al40Ca4Hf4N48)", "r²SCAN+rVV10": 364.3, "r²SCAN": 369.7, "PBEsol": 321.9, "LDA": 325.5, "HSE06": 363.0}, {"member": "n = 8 (Al32Ca8Hf8N48)", "r²SCAN+rVV10": 312.3, "r²SCAN": 320.4, "PBEsol": 273.0, "LDA": 271.3, "HSE06": 316.1}], "agreement": {"margin": 2.0, "all methods": {"on_each_member's_sign": {"agree": 3, "disagree": 0}, "on_each_pair's_order": {"agree": 3, "disagree": 0}}, "r²SCAN against r²SCAN+rVV10": {"on_each_member's_sign": {"agree": 3, "disagree": 0}, "on_each_pair's_order": {"agree": 3, "disagree": 0}, "mean_difference": 6.3, "mean_absolute_difference_as_percent_of_the_mean_size": 1.7, "mean_absolute_difference_in_changes_between_members_as_percent_of_their_mean_size": 2.2}, "PBEsol against r²SCAN+rVV10": {"on_each_member's_sign": {"agree": 3, "disagree": 0}, "on_each_pair's_order": {"agree": 3, "disagree": 0}, "mean_difference": -39.9, "mean_absolute_difference_as_percent_of_the_mean_size": 10.8, "mean_absolute_difference_in_changes_between_members_as_percent_of_their_mean_size": 3.7}, "LDA against r²SCAN+rVV10": {"on_each_member's_sign": {"agree": 3, "disagree": 0}, "on_each_pair's_order": {"agree": 3, "disagree": 0}, "mean_difference": -36.5, "mean_absolute_difference_as_percent_of_the_mean_size": 9.8, "mean_absolute_difference_in_changes_between_members_as_percent_of_their_mean_size": 9.3}, "HSE06 against r²SCAN+rVV10": {"on_each_member's_sign": {"agree": 3, "disagree": 0}, "on_each_pair's_order": {"agree": 3, "disagree": 0}, "mean_difference": -0.433, "mean_absolute_difference_as_percent_of_the_mean_size": 0.8, "mean_absolute_difference_in_changes_between_members_as_percent_of_their_mean_size": 6.2}}}, {"quantity": "the barrier on the lowest free path found, in meV per formula unit", "methods_and_checks": ["DFT, from structures that the learned potential PET-MAD proposed. Each semilocal functional has its own relaxations, and any other method is a single point on those of r²SCAN+rVV10. A film is a bulk cell, strained from its own composition's stress-free wurtzite phase. A barrier is its top over the starting state, so it leaves out the larger climb from any lower structure on the way. On a free path the rows of atoms needn't reverse in step, so its barrier depends on the cell's size. The main method is r²SCAN+rVV10. The other methods have only the saddle that is highest in the main one. Barriers have no measured values. The nearest checks against measurements follow, for r²SCAN+rVV10. The steepest slope of a uniform reversal's energy against its polarisation, in stress-free cells, against alloy films' coercive fields: 4.0 times as large on 9 values (mark 50%). This missed our marks. In clamped AlScN it's 6 times. Films switch by nuclei and moving walls. That slope's relative changes, against those of coercive fields: the changes are 39% off; 12 of 14 go the right way. This met our marks."], "members": [{"member": "n = 0 (Al48N48)", "r²SCAN+rVV10": 95.9, "r²SCAN": 92.2, "PBEsol": 93.6, "LDA": 97.3, "HSE06": 93.0}, {"member": "n = 4 (Al40Ca4Hf4N48)", "r²SCAN+rVV10": 74.1, "r²SCAN": 70.9, "PBEsol": 71.1, "LDA": 74.0, "HSE06": 70.4}, {"member": "n = 8 (Al32Ca8Hf8N48)", "r²SCAN+rVV10": 39.5, "r²SCAN": 36.7, "PBEsol": 39.1, "LDA": 41.4, "HSE06": 34.7}], "agreement": {"margin": 2.0, "all methods": {"on_each_member's_sign": {"agree": 3, "disagree": 0}, "on_each_pair's_order": {"agree": 3, "disagree": 0}}, "r²SCAN against r²SCAN+rVV10": {"on_each_member's_sign": {"agree": 3, "disagree": 0}, "on_each_pair's_order": {"agree": 3, "disagree": 0}, "mean_difference": -3.23, "mean_absolute_difference_as_percent_of_the_mean_size": 4.6, "mean_absolute_difference_in_changes_between_members_as_percent_of_their_mean_size": 1.6}, "PBEsol against r²SCAN+rVV10": {"on_each_member's_sign": {"agree": 3, "disagree": 0}, "on_each_pair's_order": {"agree": 3, "disagree": 0}, "mean_difference": -1.9, "mean_absolute_difference_as_percent_of_the_mean_size": 2.7, "mean_absolute_difference_in_changes_between_members_as_percent_of_their_mean_size": 4.6}, "LDA against r²SCAN+rVV10": {"on_each_member's_sign": {"agree": 3, "disagree": 0}, "on_each_pair's_order": {"agree": 3, "disagree": 0}, "mean_difference": 1.07, "mean_absolute_difference_as_percent_of_the_mean_size": 1.6, "mean_absolute_difference_in_changes_between_members_as_percent_of_their_mean_size": 3.5}, "HSE06 against r²SCAN+rVV10": {"on_each_member's_sign": {"agree": 3, "disagree": 0}, "on_each_pair's_order": {"agree": 3, "disagree": 0}, "mean_difference": -3.8, "mean_absolute_difference_as_percent_of_the_mean_size": 5.4, "mean_absolute_difference_in_changes_between_members_as_percent_of_their_mean_size": 3.4}}}, {"quantity": "the polarisation that reverses by the layered hexagonal structure, in μC/cm²", "methods_and_checks": ["DFT, from structures that the learned potential PET-MAD proposed. Each semilocal functional has its own relaxations, and any other method is a single point on those of r²SCAN+rVV10. A film is a bulk cell, strained from its own composition's stress-free wurtzite phase. The nearest checks against measurements follow, for r²SCAN+rVV10. The polarisation, against the remanent one of AlScN, AlBN, AlYN, AlGdN, GaScN and ZnMgO films: 7% off on 15 values (mark 10%); the changes are 37% off; 6 of 6 go the right way. This met our marks."], "members": [{"member": "n = 0 (Al48N48)", "r²SCAN+rVV10": 134.9, "r²SCAN": 134.7, "PBEsol": 133.8, "LDA": 136.0}, {"member": "n = 4 (Al40Ca4Hf4N48)", "r²SCAN+rVV10": 122.7, "r²SCAN": 122.6, "PBEsol": 121.5, "LDA": 123.2}, {"member": "n = 8 (Al32Ca8Hf8N48)", "r²SCAN+rVV10": 112.2, "r²SCAN": 112.4, "PBEsol": 111.3, "LDA": 112.3}], "agreement": {"margin": 0.3, "all methods": {"on_each_member's_sign": {"agree": 3, "disagree": 0}, "on_each_pair's_order": {"agree": 3, "disagree": 0}}, "r²SCAN against r²SCAN+rVV10": {"on_each_member's_sign": {"agree": 3, "disagree": 0}, "on_each_pair's_order": {"agree": 3, "disagree": 0}, "mean_difference": -0.0333, "mean_absolute_difference_as_percent_of_the_mean_size": 0.1, "mean_absolute_difference_in_changes_between_members_as_percent_of_their_mean_size": 1.8}, "PBEsol against r²SCAN+rVV10": {"on_each_member's_sign": {"agree": 3, "disagree": 0}, "on_each_pair's_order": {"agree": 3, "disagree": 0}, "mean_difference": -1.07, "mean_absolute_difference_as_percent_of_the_mean_size": 0.9, "mean_absolute_difference_in_changes_between_members_as_percent_of_their_mean_size": 1.3}, "LDA against r²SCAN+rVV10": {"on_each_member's_sign": {"agree": 3, "disagree": 0}, "on_each_pair's_order": {"agree": 3, "disagree": 0}, "mean_difference": 0.567, "mean_absolute_difference_as_percent_of_the_mean_size": 0.5, "mean_absolute_difference_in_changes_between_members_as_percent_of_their_mean_size": 4.4}}}]}